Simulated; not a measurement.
{"formula": "Ca3Ti2O7", "space_group": "I4/mmm", "property": "surface energy and band edges", "of": {"face": "(1 0 0)", "termination": "Ca3Ti2O7, with Ca3Ti2O7 at 1.92 Å beneath it as cut"}, "method": {"name": "r²SCAN on a slab, with HSE06 for the band edges that are marked so", "program": "dft", "known_error": "In our tests on ten faces, ionisation energies were on average 0.4 eV off in HSE06 and 0.8 in r²SCAN, and up to 1.1 and 1.7 too low (MgO), and seven faces' affinities 0.3 and 0.4 eV off on average, and up to 0.9 and 1.2; the surface energy is untested."}, "notes": ["The band edges are the crystal's own, and leave out the face's states in the gap.", "The cut breaks 26.7 Ca–O (2.55 to 2.73 Å) and 5.3 Ti–O (1.92 Å) bonds per nm², for the two new faces together.", "The slab is bare and stoichiometric. A learned potential (PET-OMat) chose its cut and starting positions, from which r²SCAN relaxed it, with its middle held. A reconstruction may have been missed.", "The remaining notes are on the crystal's structure and ground state.", "The gap in r²SCAN is typically 20 to 30% too narrow, by our tests."], "caution": "Some of these results are doubtful; see the notes after them.", "values": {"surface_energy_J_per_m2": 1.07, "ionisation_energy_eV": 5.14, "electron_affinity_eV": 2.83, "ionisation_energy_hse06_eV": 5.77, "electron_affinity_hse06_eV": 2.37, "gap_at_face_eV": 1.84, "filled_surface_states_above_valence_top_eV": 0.46, "tensile_surface_stress_averaged_over_directions_N_per_m": 1.2, "outer_atoms_move_out_from_slab_middle_A": {"Ca": {"least": -0.39, "greatest": -0.27}, "Ti": -0.1, "O": {"least": -0.38, "greatest": 0.13}}}, "structure": {"cell": {"a": 3.842, "c": 19.48}, "sites": [["Ca", "2a", 0, 0, 0], ["Ca", "4e", 0, 0, 0.1851], ["Ti", "4e", 0, 0, 0.3993], ["O", "2b", 0, 0, 0.5], ["O", "4e", 0, 0, 0.3003], ["O", "8g", 0, 0.5, 0.0987]], "relaxed_in": "r²SCAN", "starting_structure": "a guess, made by putting other elements into another crystal's structure, and relaxing or resizing it with learned potentials", "slab": {"atoms": 108, "thickness_A": 17.3, "surface_cell": {"a": 3.84, "b": 19.48, "gamma": 90.0}}}, "ground_state": {"method": "r²SCAN", "program": "dft", "energy_above_hull_meV_per_atom": 47, "magnetic_order": "none"}, "notes_on_the_results": {"notes": ["The surface stress isn't converged with thickness: a thinner slab gives 1.7 N/m.", "The remaining notes are on the crystal's structure and ground state.", "Another structure of this formula, one from the Materials Project in space group Cmc2_1, lies 36 meV per atom below the crystal."]}, "run_times": {"this_property": ["The learned potential PET-OMat, first guess at the structure, which DFT may not use (12 atoms): 9 s on 4 vCPUs (AMD EPYC).", "The learned potential PET-OMat, screening and relaxations of candidate slabs, 4 runs (at most 128 atoms): from 60 s (1 face) to 12 min (14 faces) on 16 vCPUs, summing to 17 min.", "r²SCAN single point, 11 runs: from 9 s (12 atoms, 108 k-points) to 84 s (36 atoms, 36 k-points, cell with vacuum) on 4 vCPUs (Intel Xeon), summing to 7.1 min.", "r²SCAN single point, 4 runs (cell with vacuum): from 37 s (72 atoms, 12 k-points) to 67 s (144 atoms, 6 k-points) on 16 vCPUs, summing to 3.3 min.", "r²SCAN relaxation in a fixed cell, 8 runs (cell with vacuum): from 10 s (24 atoms, 25 k-points, 5 steps) to 1.7 min (144 atoms, 5 k-points, 9 steps) on 16 vCPUs, summing to 4.1 min.", "r²SCAN single point with band energies, 4 runs (cell with vacuum): from 12 s (36 atoms, 36 k-points, bands at 23 k-points) to 2.3 min (144 atoms, 6 k-points, bands at 15 k-points) on 16 vCPUs (AMD EPYC), summing to 4.3 min.", "r²SCAN single point with band energies, 2 runs (12 atoms, bands at 1 k-point): 6 s (64 k-points) and 7 s (72 k-points) on 4 vCPUs (Intel Xeon).", "HSE06 single point, 4 runs: from 12 s (12 atoms, 72 k-points) to 2.3 min (72 atoms, 4 k-points, cell with vacuum) on 16 vCPUs, summing to 3.3 min.", "Together these used 9.1 vCPU-hours.", "These runs were for 4 cuts of its faces together."]}}